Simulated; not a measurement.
{"property": "formation energy and charge levels of a defect in a 2D semiconductor or insulator", "host": "monolayer MoSe₂ (2H)", "formula": "MoSe2", "defect": "an adatom of Zr", "symbol": "Zr_ad", "series": ["Adatoms on monolayer MoSe₂, with what is put in changing", "Monolayers with Zr as an adatom, with the host changing"], "method": "Plane-wave PAW DFT in our DFT code, on a free-standing monolayer that repeats only in its plane, with no symmetry and no vibrations. r²SCAN+rVV10 made 121 rough relaxations in a cell of 48 sites at one k-point, from different sites, remade bonds, random moves and net spins, and from the lowest neutral shapes among 120 relaxations in the learned potential PET-MAD and in another. r²SCAN+rVV10 relaxed the lowest few at each charge in the main cell of 108 sites at Γ, and HSE06, which has no dispersion here, relaxed the lowest few of those, and each charge's shape at the next. r²SCAN+rVV10 also tried HSE06's lowest. rev-vdW-DF2 relaxed only r²SCAN+rVV10's lowest, or failing that HSE06's. Each of these three functionals has its own lattice, which is held. Forces were brought under 0.025 eV/Å. The charges from −2 to +2 were tried. The screened hybrid is a single point on HSE06's structure. It is r²SCAN with a share of exact exchange that follows the sheet's calculated screening, from 6% at short range to 100% at long range. Spin–orbit coupling is only in the values that name it, which are single points with any moment along the normal. Each listed charge's lowest state in the main cell was tested by our DFT code's search for lower electronic states. A charged cell is corrected to a lone defect by our own form of the dielectric-slab correction (after Komsa and others, Phys. Rev. X 4, 031044), with r²SCAN+rVV10's static polarisabilities and the far atoms' potentials.", "lab_check_and_known_error": "This kind missed its lab check for levels, sites and ionisation energies, and passed it for the type of doping. The levels were measured by tunnelling in Mo and W dichalcogenides on substrates, while these sheets are free, and are themselves uncertain by 0.1 to 0.35 eV. With spin–orbit shifts added, HSE06's one-electron levels missed 21 measured depths by 0.30 eV on average (14% of the gap, against a mark of 10%), mostly by being shallower, and ordered 87% of clearly different pairs rightly. Its charge transition levels missed 12 by 0.29 eV (15%), the screened hybrid's by 0.27 (14%), and both ordered only 55% rightly. HSE06 had the measured type of doping in 24 of 26 cases, and the site, shape or spin in 10 of 14, some of them measured on thicker crystals, and two hosts' ionisation energies missed by 3% on average. Before doubtful measurements were set aside those were 25 of 29, 10 of 15 and, for three hosts, 6%. No formation energy was checked against a measurement. In r²SCAN+rVV10, and mostly in Mo and W dichalcogenides, a cell about twice as large moved formation energies and levels by 0.02 eV on average (under 1% of the mean energy or gap), though a shallow carrier's can move by 0.2. In that functional VASP repeated 49 formation energies to 0.02 eV on average (0.7% of their mean size), and 99 levels to under 0.01 eV (0.3% of the gap). In 59 cases from across this kind, a search with three times the starts found an HSE06 state that was over 0.1 eV lower (4% of a typical gap) at 10 of 195 charges, by up to 0.85 eV, though at none in a Mo or W dichalcogenide.", "definitions": "A defect counts as named while its guests stay near their sites and no other atom leaves its own by most of a bond. Other defects of the same atoms, such as swaps, weren't searched in full. Charge transition levels are thermodynamic, between the lowest shapes and spins found at each charge, and include the weakly screened energy of charging a sheet in vacuum. Of the band gaps, only the screened hybrid's and G₀W₀'s have that energy too, so a level just beyond another method's edge (a negative depth) can be inside a free sheet's gap. The screened hybrid's depths can be a few tenths of an eV too large, as its gap is mostly wider than G₀W₀'s and lacks spin–orbit coupling. A substrate or a dielectric would narrow the gap, and make donors and acceptors shallower. A carrier spreads over the cell if its mean weight on the outer half of the atoms is over 60% of that on all. A charge that is only such a carrier isn't counted, and a method that doesn't hold a charge has no value for its levels. A defect that is positive at mid-gap acts as a donor, and one that is negative as an acceptor, while a neutral one may still be a deep trap. There two charges are given where a level lies within 0.1 eV, and a neutral defect's spread carrier counts as given up. The screening length is 2π times the in-plane polarisability. One-electron levels are Kohn–Sham eigenvalues above that method's valence band, aligned by the far atoms with no charge correction. They're among the ten bands on either side of the last filled one, less those that spread over the cell. Without spin or spin–orbit coupling each holds two electrons. HSE06's solid reservoirs have r²SCAN+rVV10's cells, which are scaled to its own minimum unless they hold layers, chains or molecules. In a limit that is rich in one of the host's elements, the monolayer sets the other's, and no further compound is considered. A method in which the monolayer is unstable against its elements has no such limits. Heights count from the bent sheet, and nearest atoms are in Å from the defect's middle, with z along the normal. Moments are Hirshfeld's. A small v is a vacancy.", "notes": ["In HSE06 and r²SCAN+rVV10 neutral Zr_ad is metastable, since the same atoms are lower as another defect, which is described at the end. No barrier between them was calculated, and no other neutral value is of that form.", "At the charge -2, HSE06 didn't hold a further electron at the defect."], "host_values": {"lattice_constants_Å": {"HSE06": [3.281], "r²SCAN+rVV10": [3.304], "rev-vdW-DF2": [3.304]}, "bonds_in_HSE06_Å": {"Mo–Se": [2.51]}, "band_gap_eV": {"HSE06": 1.98, "screened hybrid": 2.44, "r²SCAN+rVV10": 1.57, "rev-vdW-DF2": 1.49, "r²SCAN+rVV10 with spin–orbit coupling": 1.46, "G₀W₀ from r²SCAN, on HSE06's structure": 2.18}, "valence_band_from_the_vacuum_eV": {"HSE06": -5.72, "screened hybrid": -5.99, "r²SCAN+rVV10": -5.58, "rev-vdW-DF2": -5.53, "r²SCAN+rVV10 with spin–orbit coupling": -5.48}, "static_screening_length_in_r²SCAN+rVV10_Å": 49.5, "carriers_trapped_by_the_perfect_sheet": {"about": "In the same cells and methods, the sheet with no defect was searched for a pair of holes or of electrons that traps itself, from joined atoms and broken bonds, and in HSE06 for a single carrier, from a few distortions. A positive depth means that they are lower trapped than in the band, and a negative one that the state is metastable. No barrier to trapping was calculated, and none of this was checked against a measurement.", "states": [{"carriers": "an electron", "structure_in_HSE06": "No bond is made or broken. The largest moment is 0.53 μB, on Mo.", "transition": "(0/-1)", "below_the_conduction_band_eV": {"HSE06": -0.29, "screened hybrid": -0.07}}]}, "formation_energy_eV_per_formula_unit": {"HSE06": -2.31, "r²SCAN+rVV10": -2.05, "rev-vdW-DF2": -1.85}}, "formation_energy_when_neutral_eV": {"caution": "Some of these results are doubtful; see the notes after them.", "from hcp Zr": {"HSE06": 3.69, "r²SCAN+rVV10": 3.56, "rev-vdW-DF2": 3.75}, "notes_on_the_results": {"caution": ["At the charge 0 the same atoms were 1.9 eV lower as another defect, in HSE06, which isn't counted."]}}, "energy_released_as_the_free_neutral_atom_joins_the_sheet_eV": {"HSE06": 2.01, "r²SCAN+rVV10": 2.4, "rev-vdW-DF2": 2.61}, "charge_with_the_Fermi_level_at_mid_gap": {"HSE06": "+1", "screened hybrid": "+1", "r²SCAN+rVV10": "+1", "rev-vdW-DF2": "+1 or 0"}, "charges_stable_within_the_gap": {"HSE06": [2, 1, 0], "screened hybrid": [2, 1, 0, -1]}, "charge_transition_levels": [{"transition": "(+2/+1)", "from_the_vacuum_eV": {"HSE06": -5.38, "screened hybrid": -5.47, "r²SCAN+rVV10": -5.53, "rev-vdW-DF2": -5.64, "r²SCAN+rVV10 with spin–orbit coupling": -5.53}, "above_the_valence_band_eV": {"HSE06": 0.34, "screened hybrid": 0.52, "r²SCAN+rVV10": 0.05, "rev-vdW-DF2": -0.11, "r²SCAN+rVV10 with spin–orbit coupling": -0.05}, "below_the_conduction_band_eV": {"HSE06": 1.64, "screened hybrid": 1.92, "r²SCAN+rVV10": 1.52, "rev-vdW-DF2": 1.6, "r²SCAN+rVV10 with spin–orbit coupling": 1.51}}, {"transition": "(+1/0)", "caution": "Some of these results are doubtful; see the notes after them.", "from_the_vacuum_eV": {"HSE06": -4.54, "screened hybrid": -4.59, "r²SCAN+rVV10": -4.66, "rev-vdW-DF2": -4.8, "r²SCAN+rVV10 with spin–orbit coupling": -4.66}, "above_the_valence_band_eV": {"HSE06": 1.18, "screened hybrid": 1.4, "r²SCAN+rVV10": 0.92, "rev-vdW-DF2": 0.74, "r²SCAN+rVV10 with spin–orbit coupling": 0.82}, "below_the_conduction_band_eV": {"HSE06": 0.79, "screened hybrid": 1.04, "r²SCAN+rVV10": 0.65, "rev-vdW-DF2": 0.76, "r²SCAN+rVV10 with spin–orbit coupling": 0.64}, "notes_on_the_results": {"caution": ["At the charge 0 the same atoms were 1.9 eV lower as another defect, in HSE06, which isn't counted."]}}, {"transition": "(0/-1)", "caution": "Some of these results are doubtful; see the notes after them.", "from_the_vacuum_eV": {"HSE06": -3.7, "screened hybrid": -3.76, "r²SCAN+rVV10": -3.81, "rev-vdW-DF2": -3.92, "r²SCAN+rVV10 with spin–orbit coupling": -3.81}, "above_the_valence_band_eV": {"HSE06": 2.02, "screened hybrid": 2.22, "r²SCAN+rVV10": 1.77, "rev-vdW-DF2": 1.61, "r²SCAN+rVV10 with spin–orbit coupling": 1.67}, "below_the_conduction_band_eV": {"HSE06": -0.04, "screened hybrid": 0.21, "r²SCAN+rVV10": -0.19, "rev-vdW-DF2": -0.12, "r²SCAN+rVV10 with spin–orbit coupling": -0.21}, "notes_on_the_results": {"caution": ["At the charge 0 the same atoms were 1.9 eV lower as another defect, in HSE06, which isn't counted."]}}], "agreement_of_the_methods": "HSE06, r²SCAN+rVV10 and rev-vdW-DF2 agree on the sign of the formation energy from the elements, and span 0.19 eV, or 5% of the largest. HSE06, screened hybrid, r²SCAN+rVV10 and rev-vdW-DF2 agree on its charge at mid-gap, though a level lies close to there. From the vacuum, the 4 functionals' (+2/+1) levels span 0.26 eV, or 13% of HSE06's gap. From the vacuum, the 4 functionals' (+1/0) levels span 0.26 eV, or 13% of HSE06's gap. From the vacuum, the 4 functionals' (0/-1) levels span 0.22 eV, or 11% of HSE06's gap.", "states": [{"charge": 2, "method": "HSE06", "net_spin_μB": 2, "structure": "One Zr lies 1.72 Å beyond the sheet's outer plane of atoms, in line with a site of Mo along the normal, with 3 Se at 2.61 Å and 1 Mo at 3.33 Å.", "largest_moments_μB": ["Zr 1.61", "Mo 0.06"], "Bader_charges_e": ["Zr +1.40"], "one_electron_levels_in_the_gap_eV": {"HSE06": ["1.48: up, empty, 37% on Mo, 34% on Se, 29% on Zr", "1.63 (×2): up, empty, 38% on Mo, 33% on Zr, 29% on Se", "1.73: down, empty, 62% on Mo, 28% on Se, 10% on Zr", "1.84 (×4): down, empty, 47% on Mo, 34% on Se, 19% on Zr"], "r²SCAN+rVV10 with spin–orbit coupling": ["0.95: empty", "1.07 (×2): empty", "1.26 (×3): empty", "1.31: empty", "1.34: empty", "1.37: empty"]}, "charge_correction_eV": 3.43, "nearest_atoms": ["Zr 0.00 0.00 3.41", "Se 0.00 1.97 1.70", "Se 1.70 -0.98 1.70", "Se -1.70 -0.98 1.70", "Mo 0.00 0.00 0.09"]}, {"charge": 1, "method": "HSE06", "net_spin_μB": 3, "structure": "One Zr lies 1.71 Å beyond the sheet's outer plane of atoms, in line with a site of Mo along the normal, with 3 Se at 2.60 (×2) and 2.64 Å and 1 Mo at 3.30 Å.", "largest_moments_μB": ["Zr 1.85", "Mo 0.22", "Mo 0.22", "Mo 0.20", "Se 0.11", "Se 0.08", "Se 0.08"], "Bader_charges_e": ["Zr +1.21"], "one_electron_levels_in_the_gap_eV": {"HSE06": ["0.30 (×2): up, filled, 61% on Zr, 20% on Mo, 19% on Se", "1.13: up, filled, 39% on Mo, 31% on Se, 30% on Zr", "1.78: up, empty, 42% on Mo, 32% on Se, 26% on Zr", "1.81: up, empty, 42% on Mo, 32% on Se, 26% on Zr", "1.89: down, empty, 74% on Mo, 22% on Se"], "r²SCAN+rVV10 with spin–orbit coupling": ["0.22: filled", "0.27: filled", "0.92: filled", "1.26 (×2): empty", "1.39: empty"]}, "charge_correction_eV": 0.95, "nearest_atoms": ["Zr 0.00 0.00 3.42", "Se 1.66 -1.02 1.70", "Se -0.06 1.95 1.70", "Se -1.80 -1.03 1.79", "Mo -0.06 -0.03 0.13"], "next_states_found": [{"higher_by_eV": {"HSE06": 0.14}, "net_spin_μB": 1, "structure": "One Zr lies 1.66 Å beyond the sheet's outer plane of atoms, in line with a site of Mo along the normal, with 3 Se at 2.59 Å and 1 Mo at 3.28 Å. Its moments are opposed (a broken-symmetry state), so this isn't a true gap between multiplets."}]}, {"charge": 0, "method": "HSE06", "net_spin_μB": 4, "structure": "One Zr lies 1.66 Å beyond the sheet's outer plane of atoms, in line with a site of Mo along the normal, with 3 Se at 2.56 (×2) and 2.60 Å and 1 Mo at 3.25 Å.", "largest_moments_μB": ["Zr 1.89", "Mo 0.67", "Mo 0.29", "Mo 0.29", "Mo 0.16", "Mo 0.15", "Se 0.14"], "Bader_charges_e": ["Zr +1.13"], "one_electron_levels_in_the_gap_eV": {"HSE06": ["0.64: up, filled, 59% on Zr, 21% on Mo, 20% on Se", "0.69: up, filled, 58% on Zr, 22% on Mo, 21% on Se", "1.15: up, filled, 45% on Mo, 32% on Se, 23% on Zr", "1.31: up, filled, 44% on Mo, 32% on Se, 24% on Zr", "1.92: up, empty, 41% on Mo, 33% on Se, 27% on Zr"], "r²SCAN+rVV10 with spin–orbit coupling": ["0.54: filled", "0.65: filled", "1.05: filled", "1.09: filled", "1.40: empty"]}, "nearest_atoms": ["Zr 0.00 0.00 3.37", "Se 0.04 2.03 1.81", "Se -1.73 -1.05 1.81", "Se 1.72 -1.00 1.70", "Mo 0.00 0.00 0.12"], "next_states_found": [{"higher_by_eV": {"HSE06": 0.13}, "net_spin_μB": 2, "structure": "One Zr lies 1.73 Å beyond the sheet's outer plane of atoms, in line with a site of Mo along the normal, with 3 Se at 2.61 (×2) and 2.65 Å and 1 Mo at 3.32 Å. Its moments are opposed (a broken-symmetry state), so this isn't a true gap between multiplets."}, {"higher_by_eV": {"HSE06": 0.25}, "net_spin_μB": 0, "structure": "One Zr lies 1.20 Å beyond the sheet's outer plane of atoms, in a hollow, with 3 Se at 2.41 Å and 3 Mo at 3.36 Å."}]}, {"charge": -1, "method": "HSE06", "net_spin_μB": 5, "structure": "One Zr lies 1.61 Å beyond the sheet's outer plane of atoms, in line with a site of Mo along the normal, with 3 Se at 2.53 Å and 1 Mo at 3.23 Å.", "largest_moments_μB": ["Zr 1.95", "Mo 1.15", "Mo 0.19", "Mo 0.19", "Mo 0.19", "Mo 0.19", "Mo 0.19"], "Bader_charges_e": ["Zr +1.06"], "one_electron_levels_in_the_gap_eV": {"HSE06": ["1.02 (×2): up, filled, 50% on Zr, 27% on Mo, 23% on Se", "1.31 (×2): up, filled, 45% on Mo, 31% on Se, 24% on Zr", "1.44: up, filled, 45% on Mo, 32% on Se, 24% on Zr"], "r²SCAN+rVV10 with spin–orbit coupling": ["0.91 (×2): filled", "1.18 (×3): filled"]}, "charge_correction_eV": 0.63, "nearest_atoms": ["Zr 0.00 0.00 3.33", "Se 0.00 2.04 1.82", "Se -1.76 -1.02 1.82", "Se 1.76 -1.02 1.82", "Mo 0.00 0.00 0.09"], "next_states_found": [{"higher_by_eV": {"HSE06": 0.07}, "net_spin_μB": 1, "structure": "One Zr lies 0.97 Å beyond the sheet's outer plane of atoms, in line with a site of Mo along the normal, with 3 Se at 2.43 and 2.51 (×2) Å and 1 Mo at 2.70 Å. Of the host's atoms, these have drawn together: Mo–Mo from 3.28 to 2.93 Å (×2). Of the host's atoms, these have drawn apart: Mo–Se from 2.51 to 3.77 Å. The sheet bends by 0.2 Å across the cell."}]}], "lowest_neutral_shapes_of_the_search": [{"method": "r²SCAN+rVV10, roughly, in the small cell", "above_the_lowest_eV": 0.0, "net_spin_μB": 4, "structure": "One Zr lies 1.70 Å beyond the sheet's outer plane of atoms, in line with a site of Mo along the normal, with 3 Se at 2.58 (×2) and 2.64 Å and 1 Mo at 3.31 Å."}, {"method": "r²SCAN+rVV10, roughly, in the small cell", "above_the_lowest_eV": 0.18, "net_spin_μB": 0, "structure": "One Zr lies 1.21 Å beyond the sheet's outer plane of atoms, in a hollow, with 3 Se at 2.42 Å and 3 Mo at 3.38 Å."}, {"method": "r²SCAN+rVV10, roughly, in the small cell", "above_the_lowest_eV": 0.27, "net_spin_μB": 2, "structure": "One Zr lies 1.13 Å beyond the sheet's outer plane of atoms, in line with a site of Mo along the normal, with 3 Se at 2.43 and 2.52 (×2) Å and 1 Mo at 2.80 Å. Of the host's atoms, these have drawn apart: Mo–Se from 2.53 to 3.56 Å."}, {"method": "r²SCAN+rVV10, roughly, in the small cell", "above_the_lowest_eV": 0.5, "net_spin_μB": 4, "structure": "One Zr lies 2.08 Å beyond the sheet's outer plane of atoms, in a hollow, with 3 Se at 2.71, 2.81 and 2.85 Å."}], "the_same_neutral_atoms_as_another_defect": {"lower_by_eV": {"HSE06": 1.94, "r²SCAN+rVV10": 1.76}, "method": "HSE06", "net_spin_μB": 2, "structure": "One Se lies 2.82 Å beyond the sheet's outer plane of atoms, leaning from its nearest atom, with 1 Zr at 2.36 Å. One Zr lies 0.61 Å outwards and 0.48 Å sideways from a site of Se, with 5 Se at 2.36, 2.84 (×2) and 3.26 (×2) Å and 3 Mo at 2.91 (×2) and 3.24 Å."}, "run_times": ["r²SCAN+rVV10 single point in our DFT code (48 atoms): 16 s on 4 vCPUs (AMD EPYC).", "r²SCAN+rVV10 rough relaxations of the search, up to eight in turn, in our DFT code, 20 runs (49 atoms): 562 to 10,392 s each on 4 vCPUs (AMD EPYC, AMD EPYC 9755, Intel Xeon).", "relaxations with a learned potential, and not DFT (49 atoms): 11 s on one shared H100.", "relaxations with the learned potential PET-MAD, and not DFT (49 atoms): 110 s on 16 vCPUs (Intel Xeon).", "r²SCAN+rVV10 single point in our DFT code, 6 runs (108 to 109 atoms): 37 to 233 s each on 16 vCPUs (AMD EPYC, AMD EPYC 9755, Intel Xeon).", "r²SCAN+rVV10 relaxation in our DFT code, 14 runs (109 atoms): 142 to 2,660 s each on 16 vCPUs (AMD EPYC, Intel Xeon, Intel Xeon 6975P-C).", "HSE06 single point in our DFT code (108 atoms): 18 s on one H200.", "HSE06 relaxation in our DFT code, 12 runs (109 atoms): 18 to 69 s each on one H100.", "r²SCAN+rVV10 search for a lower electronic state in our DFT code, 7 runs (109 atoms): 220 to 1,514 s each on 16 vCPUs (AMD EPYC, Intel Xeon).", "HSE06 search for a lower electronic state in our DFT code, 7 runs (109 atoms): 39 to 93 s each on one H100.", "screened hybrid single point in our DFT code (108 atoms): 23 s on one H200.", "screened hybrid single point with a search for a lower electronic state in our DFT code, 4 runs (109 atoms): 104 to 132 s each on one H100.", "rev-vdW-DF2 single point in our DFT code (108 atoms): 30 s on 16 vCPUs (AMD EPYC).", "rev-vdW-DF2 relaxation with a search for a lower electronic state in our DFT code, 4 runs (109 atoms): 162 to 345 s each on 16 vCPUs (AMD EPYC, AMD EPYC 9755).", "r²SCAN+rVV10 spin–orbit single point in our DFT code (108 atoms): 14 s on one H200.", "r²SCAN+rVV10 spin–orbit single point with a search for a lower electronic state in our DFT code, 4 runs (109 atoms): 33 to 54 s each on one H100."]}